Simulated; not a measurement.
{"formula": "Sn3GeO8", "space_group": "Immm", "property": "point defect", "of": {"defect": "Al on Sn's site", "site": ["Sn", "4f", 0.2494, 0.5, 0]}, "method": {"name": "r²SCAN supercell at one k-point, searched from several starting structures in PBEsol, relaxed in VASP, given its energies by single points in our DFT code, corrected for its size, and set against HSE06's band edges, with VASP's changes of energy in a larger supercell of 252 atoms", "program": "VASP 6.6.1 for the supercells' structures, with our DFT code for their energies, our DFT code for the band edges and the permittivity, and pydefect 0.10.1 for the correction", "known_error": "Twenty-four acceptors' levels were 0.26 eV from measured ones on average, and mostly too deep, and localised holes were up to 0.8 eV too deep; formation energies were 0.5 eV off for Schottky and Frenkel pairs, nearly all in halides, and a like calculation of neutral oxygen vacancies was 0.8 eV off; those tests had no larger supercell, with which 21 acceptors' error fell from 0.22 to 0.16 eV. All those tests but the oxygen vacancies' had VASP's energies for the supercells, and not our DFT code's. The cells weren't relaxed again in our DFT code, which would usually change the energies only slightly. A capture's relaxation and emission peak are more sensitive to that."}, "notes": ["O₂ is taken as no richer than at 1000 K and 1 bar, and all else is at 0 K.", "The remaining notes are on the crystal's structure and ground state.", "The gap of an oxide of Zn, Cd, In or tetravalent Sn in r²SCAN is often half the real one."], "caution": "Some of these results are doubtful; see the notes after them.", "values": {"host_band_gap_eV": 2.88, "stable_charges": [1, 0, -1], "transition_levels": [{"charges": "+1/0", "above_valence_band_eV": null, "below_conduction_band_eV": null}, {"charges": "0/-1", "above_valence_band_eV": 1.01, "below_conduction_band_eV": 1.87, "kind": "hole localised at the defect"}], "formation_energy_with_fermi_level_at_valence_band_top_eV": {"+1": 1.4, "0": 1.9, "-1": 2.91}, "formation_energy_with_fermi_level_in_mid_gap_eV": 1.48, "growth_for_these_energies": {"favours_the_defect": "most", "chemical_potentials_from_elements_at_0_K_eV": {"Al": -6.67, "Sn": -3.41}, "in_equilibrium_with": ["the phases into which the crystal would decompose, in its place", "O₂ gas at 1000 K and 1 bar", "solid SnO₂ from the Materials Project", "solid Al₂GeO₅ (structure by analogy)"]}, "unpaired_electrons": {"+1": 0, "0": 1, "-1": 0}}, "structure": {"cell": {"a": 6.239, "b": 6.609, "c": 6.627}, "sites": [["Sn", "2a", 0, 0, 0], ["Sn", "4f", 0.2494, 0.5, 0], ["Ge", "2b", 0, 0.5, 0.5], ["O", "4g", 0, 0.3028, 0], ["O", "4h", 0, 0.2028, 0.5], ["O", "8m", 0.2675, 0, 0.1874]], "relaxed_in": "r²SCAN", "starting_structure": "an ordered model of a disordered alloy, made by putting other elements into a structure from the Materials Project or the Crystallography Open Database and relaxing it with the learned potential PET-OMat"}, "ground_state": {"method": "r²SCAN", "program": "our DFT code", "energy_above_hull_meV_per_atom": 35, "magnetic_order": "none"}, "notes_on_the_results": {"notes": ["Charges from +1 to −1 were calculated, in a supercell of 96 atoms whose images lie 11.2 Å apart. There, at one mean-value k-point, away from Γ, VASP relaxed 25 defect structures with PBEsol, and then, with r²SCAN, the best at each charge that the defect held. A relaxation stops, often at its first step in the second functional, once it is predicted to gain under 4 meV more in the first or 8 meV in the second, and that gain is counted. One that runs out of steps may have up to 50 meV left. The size correction (after Kumagai and Oba) uses a static permittivity of 10.2 to 13.8 by axis. Each of two sites of Sn had its own search through the charges. The numbers here are for the site Sn2, on which the defect costs least in r²SCAN, to within 0.05 eV, at a charge of 0.", "Aligned by the mean electrostatic potential, HSE06's valence-band top lies 0.90 eV below r²SCAN's, and its conduction-band bottom 0.19 eV above r²SCAN's, whose gap is 1.78 eV with the supercell's settings. These values leave out spin–orbit coupling, which hardly changes the ground state's gap. Unless it is said below, a deep level stays put while those edges move, so its depth changes by that edge's shift.", "The formation energies and levels are from single points in our DFT code with r²SCAN, at the same k-point, on the structures that VASP relaxed: the perfect cell's and the defect's at charges of +1, 0 and −1, and also as the trapped hole distorts it. The elements' energies are our DFT code's too, as the chemical potentials are. The structures, the spins, the orbitals that decide which states count, the changes in the larger supercell and the relaxation that follows a capture are VASP's. So are r²SCAN's own gap and band edges above, and the energy by which the perfect crystal traps a carrier, which therefore compares only roughly with the energies here. Any other structure's energy is VASP's, plus the two codes' difference at the nearest of those charges.", "With r²SCAN, VASP also relaxed the states that are stable or nearly so in a larger supercell, of 252 atoms whose images lie 14.6 Å apart, and corrected them likewise. That changed their energies by −0.03 eV at +1, −0.02 eV at 0 with the hole trapped and −0.06 eV at −1. The results include those changes, while the structures, the relaxation that follows a capture and any other state's energy are the first cell's. Counting from the valence-band top, the first cell alone gave (+1/0) unsettled at 0.50 eV; (0/−1) at 1.05 eV.", "The level (+1/0) isn't settled, since if the localised hole comes out too deep, it comes out too near the valence band. The crossing (+1/−1) doesn't depend on that, and lies 0.76 eV above the valence-band top. At the level (0/−1) the hole is localised on a single O (one with 1 Al, 1 Ge and 1 Sn neighbours). Its energy is taken from the orbital that it empties, in the distorted cell with that orbital filled, since r²SCAN would spread it out, and moves with the valence-band top from r²SCAN to HSE06.", "At a charge of −1, it has 6 O at 1.89 to 2.00 Å, where Sn had 6 O at 2.03 to 2.07 Å. At a charge of +1, it has 6 O at 1.80 to 2.02 Å, where Sn had 6 O at 2.03 to 2.07 Å, and lies 0.3 Å off the site, and one O atom has moved 1.1 Å off its site. At a charge of 0 the defect has the localised hole. 79% of its orbital is on one O. The O's bond to Ge, of 1.91 Å, lengthens by 0.14 Å, its bond to Al, of 1.99 Å, lengthens by 0.13 Å, and its bond to Sn, of 2.07 Å, lengthens by 0.13 Å.", "These energies put the crystal 35 meV per atom above its competing phases of other formulas, so it is taken as level with them, which narrows the chemical potentials' range or fixes them.", "No figures are given for its capture of an electron at a charge of 0, since the larger supercell changed the energies of the two charges, but the atoms' relaxation between them was calculated only in the smaller one.", "The levels on the other site are only for information, and are from r²SCAN's energies in the first supercell, counted from HSE06's valence-band top. On Sn1 it costs 0.05 eV more in mid-gap, and has (0/−1) at 1.00 eV.", "By this method a hole also traps itself in the perfect crystal, by 0.24 eV, so no more than the rest of its depth binds it to the defect.", "These numbers aren't settled, and are only for information. Counted from the valence-band top, the runs put the level (+1/0) at 0.50 eV.", "The charge 0 is stable by only 0.25 eV, which is within this method's error, so it may not be stable at all. This Al has no valence electron left to give once the defect's charge is −1, so at +1 the further holes are on the host's atoms, some of which may have formed a new bond. Only the nearest neighbours are listed, so longer bonds may be left out. An element's sites are numbered in the order in which the structure lists them. HSE06 often makes so wide a gap too narrow, by a few tenths of an eV or, in the widest, by over 2 eV, so levels may lie further from one edge or both than is given, and one just inside the true gap may be missed. The edges' error also passes into the formation energies of charged states, and of those with a shallow or localised carrier."]}, "run_times": {"this_property": ["Our DFT code, r²SCAN single point, 6 runs: from 4 s (12 atoms, 4×4×4 k-mesh) to 3.5 min (96 atoms, 1 k-point, spin-polarised) on 4 vCPUs, summing to 8.9 min.", "Our DFT code, HSE06 single point (12 atoms, 4×4×4 k-mesh): 16 s on 16 vCPUs (AMD EPYC).", "Our DFT code, r²SCAN single point with band energies, 2 runs (12 atoms, 5×5×5 k-mesh): 7 s (bands at 4 k-points) and 58 s (bands at 18 k-points) on 4 vCPUs.", "Our DFT code, r²SCAN DFPT Γ-point phonons, permittivity and Born charges with their ground state (12 atoms, 108 k-points, further k-points of its own for the field's response): 29 s on 16 vCPUs (AMD EPYC).", "pydefect, finite-size charge corrections, 41 runs: 2 to 4 s each on 4 vCPUs, summing to 97 s.", "Its runs, timed or not, include those on the perfect crystal, and any on an element, but not those behind its hull of competing phases."]}}